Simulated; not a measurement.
{"step": "Ir(EtCp)(chd)* → Ir(cyclo[CH2CHCHCHCHCH])(EtCp)* + H*", "covered_by": "O*, 14 in the cell, or 7.7 a nm²", "abbreviations": {"EtCp": "ethylcyclopentadienyl, C7H9", "chd": "1,3-cyclohexadiene, C6H8"}, "face": "Ir(211)", "about": "Part of a network of reactions for the thermal atomic layer deposition of Ir on itself. The slab was cut from the crystal at rev-vdW-DF2's lattice (a = 3.859 Å), and is 8.5 Å thick, with its lowest 50% of atoms held. It has (111) terraces three atoms wide, between (100) steps. In rev-vdW-DF2's tests of this slab with Cl, CO and an adatom, a finer k-mesh than the energies' moved an energy of adsorption by up to 0.008 eV (0.4%), a wider cell (where the site was the same) by 0.009 eV (0.5%), and more held layers by 0.02 eV (1.2%), where the percentages are of those energies' mean size.", "method": "Plane-wave PAW DFT in our DFT code. rev-vdW-DF2 made the structures and vibrations, from starts that learned potentials proposed, and r²SCAN+rVV10, optB88-vdW and RPBE are single points on those structures. optB88-vdW is close kin to rev-vdW-DF2, so their agreement shows little. RPBE has no dispersion, so it binds large fragments too weakly, to the slab and to each other. A star marks what is adsorbed. Energies are electronic, with no zero-point energy unless they say so. PET-MAD ran with D3 dispersion. The slab is Ir120, with its lowest 60 atoms held, in a cell of 1.82 nm² by 25 Å, with a dipole correction. Its k-mesh is 2×2 shifted for structures and 2×2 shifted for energies, which are extrapolated from a Gaussian smearing of 0.2 eV. Each energy had a search for lower electronic states. rev-vdW-DF2's also tested for a magnet, and the other methods have spin only where it found one. In a bond or a structure the slab's atoms are marked (s) and the layer's (l), and z is from the slab's highest atom under the layer alone. Atoms count as bonded within 1.22 times the sum of their covalent radii plus 0.1 Å, and hollows of different stacking aren't told apart. Wavenumbers are with the slab held still, so by the reduced mass the stretch of a bond to one of its atoms is too low, by up to about half where that atom is much the lighter. The layer is held still too, so the stretch of a heavy atom's bond to one of its light atoms can be several times too low. The layer's copies are spectators, and whatever the equation names is added to them. Every structure has that same count, which stay whole on the slab but are arranged anew, and its energy is taken against the layer alone, as its own search arranged it, which needn't be the lowest way. What is added can squeeze the spectators into the rest of a small cell, which can cost more than on a wide face at this coverage. Only a metal atom that is added, bare or in a complex, may bond to spectators, and not if one of its ligands is their like. Any other bond to one counts as another species, and so as another step. Whether such a layer would form, or last at a process's temperature, isn't tested here. Each reactant and product is at its lowest found, in a cell of its own with the whole layer. But Ir(EtCp)(chd)* was sought by landing the free molecule, so a lower form may lie behind a barrier. A path may pass through such a form, and the values still count from the given one.", "the_layer_alone_in_rev-vdW-DF2": {"copies_by_their_bonds": {"O to 2 Ir": 10, "O to 3 Ir": 4}}, "search": "The learned potential PET-MAD began 18 scans and 40 guesses with the bonds half made, tried tops in 128 further arrangements of the spectators, and refined the lowest. DFT tried 3 of its lowest paths, and a lower one may exist. Moves between sites, of the spectators too, are taken to be faster than the step.", "known_errors": ["Against 15 barriers of small molecules on Ru, Rh, Ir and NiAl, derived from measurements (three are those of functionals that match molecular beams, one of them RPBE), the mean absolute error was 0.41 eV (46% of the mean size) in rev-vdW-DF2, 0.50 (55%) in r²SCAN+rVV10, 0.35 (39%) in optB88-vdW and 0.16 (18%) in RPBE. On average rev-vdW-DF2 put the 7 from the gas 0.56 eV (77%) too low, the 5 splittings on the surface 0.29 eV (31%) too low and the 3 recombinations 0.28 eV (22%) too high. In rev-vdW-DF2, 29 differences between them of over 0.2 eV (0.87 on average) were 58% off, and 86% had the right sign. So rev-vdW-DF2 missed our pass mark (0.2 eV and 25%, with differences under 50% off and 85% right in sign). RPBE met it. Trends between faces are barely tested. No measured case had a halogen, a precursor or a large ligand, or was on Mo or a silicide.", "In all 26 whole reactions that were checked against tabulated enthalpies (of metal halides, carbonyls and RuO₄), all four methods put the way from the gaseous precursor to the film too far uphill, by a mean 1.6 to 1.9 eV a molecule (47% to 57% of the mean size). Their spread doesn't show this error, and how it's shared among the steps is unknown.", "That check is of clean faces. Among spectators only two values were checked, water's binding among O on Ru and CO's barrier to burning among O on Rh (with 0.44 of a layer, against the measured 0.5), and the mean absolute error was 0.18 eV (20% of the mean size) in rev-vdW-DF2, 0.33 (37%) in r²SCAN+rVV10, 0.18 (21%) in optB88-vdW and 0.27 (30%) in RPBE. These are too few for a pass.", "A lower arrangement may exist. A fragment that is no step's reactant has seldom had such a start.", "Of 161 random states and tops on covered faces, a search twice as long from another seed found one lower by over 0.1 eV for 29 (18%), by 1.12 eV at most, and only a higher one for 25. It found one for 1 of the 2 that had none.", "In 14 random cases with no spin in the narrower cells, VASP's r²SCAN+rVV10 gave the saddles' heights over their two ends within 0.008 eV of this program's on average (1.0% of their mean size), and 0.04 eV at worst."], "outcome": "The top is a saddle that was converged on DFT's forces, with a negative curvature along its mode. DFT relaxations from its two sides gave the structures before and after it. Those could stop at 0.05 eV/Å, so either may be a shelf and no true minimum.", "top_above_the_reactants_eV": {"covered": {"rev-vdW-DF2": 0.13, "r²SCAN+rVV10": 0.13, "optB88-vdW": 0.17, "RPBE": 0.19, "range": "0.06 eV, 39% of their mean size (0.04 eV without RPBE)"}, "clean": {"rev-vdW-DF2": 0.13, "r²SCAN+rVV10": 0.15, "optB88-vdW": 0.11, "RPBE": 0.12}}, "top_above_the_free_molecule_eV": {"covered": {"rev-vdW-DF2": -1.99, "r²SCAN+rVV10": -3.2, "optB88-vdW": -1.78, "RPBE": 2.5, "range": "5.70 eV, 241% of their mean size (1.42 eV without RPBE)", "signs": "differ, but only by RPBE's"}, "clean": {"rev-vdW-DF2": -4.84, "r²SCAN+rVV10": -5.53, "optB88-vdW": -4.73, "RPBE": -1.8}}, "entrance": "PET-MAD pressed the molecule through the layer onto the slab and lifted it off in several ways, and DFT relaxed only the highest point of the lowest one or two, with the height of its centre held and springs that keep its bonds from stretching far, which can raise it. A point whose layer then moved by over 0.8 Å is passed over, so the easiest way in may be lower. It lay 2.1 Å from the slab, and at -0.77 eV against the free molecule in rev-vdW-DF2. So no clear barrier over the gas was seen, but the potential may hide one further in. In rev-vdW-DF2 it takes 2.5 eV/Å to hold it there, so it's on a steep slope, and the top lies elsewhere. The layer moved by up to 0.5 Å in that relaxation, so a point further in may lie higher.", "rates": {"about": "By transition-state theory, at kT/h over the highest in free energy of the top and the two sides, with no tunnelling, diffusion or count of equivalent paths. Where two fragments meet, a constant is per site, and is to be multiplied by both coverages. The adsorbate's atoms vibrate harmonically on a rigid slab, with imaginary modes and those under 50 cm⁻¹ raised to that, which understates the entropy of what is loosely bound. They leave out the layer's own vibrations and the entropy of its arrangements. The products apart have no energy here, so no rise to them is counted.", "°C": [200, 300, 400], "forward": {"rev-vdW-DF2_zero_point_change_to_the_top_eV": -0.08, "rev-vdW-DF2_prefactor_over_the_top_at_300_°C_per_s": "6.5e+12", "log10_rate_constant_per_s": {"rev-vdW-DF2": [12.2, 12.4, 12.5], "r²SCAN+rVV10": [12.3, 12.4, 12.5], "optB88-vdW": [11.8, 12.0, 12.2], "RPBE": [11.6, 11.9, 12.1], "range": [0.7, 0.5, 0.4], "range_without_RPBE": [0.5, 0.4, 0.3]}}, "from_the_gas": {"about": "Of an ideal gas that is trapped at every collision, and then either leaves or takes this step, on 15 sites a nm². It assumes a free way to where the path begins, which may be a ready hole in the layer, so the real chance may be orders of magnitude lower.", "collisions_per_site_and_s_at_10_Pa": [4200.0, 3800.0, 3500.0], "log10_chance_per_collision_if_the_way_in_is_free": {"rev-vdW-DF2": [0.0, 0.0, 0.0], "r²SCAN+rVV10": [0.0, 0.0, 0.0], "optB88-vdW": [0.0, 0.0, 0.0], "RPBE": [-33.6, -29.0, -25.7], "range": [33.6, 29.0, 25.7], "range_without_RPBE": [0.0, 0.0, 0.0]}}}, "in_rev-vdW-DF2": {"apart": {"Ir(EtCp)(chd)*": "Ir to 5 Ir; C to 1 Ir (×6); H to 1 Ir"}, "along_the_path": {"before": {"eV_against_the_top_on_the_structures_mesh": -0.13, "parting_C27–H28_Å": 1.2, "bonded": "Ir to 5 Ir; C to 1 Ir (×6); H to 1 Ir"}, "top": {"eV_against_the_top_on_the_structures_mesh": 0.0, "parting_C27–H28_Å": 1.59, "bonded": "Ir to 5 Ir; C to 1 Ir (×6); H to 1 Ir"}, "after": {"eV_against_the_top_on_the_structures_mesh": -0.37, "parting_C27–H28_Å": 2.46, "bonded": "Ir to 5 Ir; C to 1 Ir (×6); H to 3 Ir"}}, "at_the_top": {"bonds_to_the_slab_Å": {"Ir1–Ir(s)": [2.69, 2.69, 2.71, 2.78, 2.83], "C9–Ir(s)": [2.25], "C10–Ir(s)": [2.21], "C14–Ir(s)": [2.12], "C16–Ir(s)": [2.15], "C27–Ir(s)": [2.27], "H28–Ir(s)": [1.65], "C30–Ir(s)": [2.21]}, "own_bonds_Å": {"C2–C6": 1.53, "C6–C9": 1.51, "C9–C10": 1.44, "Ir1–C12": 2.22, "C10–C12": 1.52, "C12–C14": 1.52, "C9–C16": 1.49, "C14–C16": 1.52, "Ir1–C18": 2.24, "Ir1–C20": 2.14, "C18–C20": 1.42, "Ir1–C22": 2.21, "C20–C22": 1.44, "C22–C24": 1.51, "C24–C27": 1.51, "C18–C30": 1.47, "C27–C30": 1.45}, "bader_charge_e": 0.39, "bader_charges_e": {"Ir1": 0.3, "C2": 0.02, "C6": 0.07, "C9": -0.08, "C10": -0.1, "C12": -0.08, "C14": -0.1, "C16": -0.09, "C18": -0.06, "C20": -0.08, "C22": -0.07, "C24": 0.06, "C27": -0.07, "C30": -0.09}, "work_function_eV": {"the_layer_alone": 6.82, "with_it": 5.08}, "wavenumbers_cm-1": "698i 62 84 98 108 109 128 133 163 186 197 222 263 275 279 318 350 360 383 387 443 455 471 504 543 575 582 590 639 647 742 754 801 833 851 882 887 892 896 918 921 928 940 954 964 967 1002 1014 1020 1031 1049 1088 1096 1110 1113 1138 1142 1182 1183 1190 1223 1238 1267 1280 1307 1326 1354 1358 1369 1372 1404 1411 1420 1438 1440 1448 1940 2866 2873 2887 2941 2953 2990 2998 2998 3015 3023 3029 3051 3059 3061 3068 3094", "to_the_nearest_spectators_Å": ["H31–O(l) 2.10", "H19–O(l) 2.40", "H26–O(l) 2.44"], "structure_Å": "Ir1 0.00 0.00 0.81; C2 6.66 -1.50 2.62; H3 7.41 -1.20 3.38; H4 7.02 -1.15 1.64; H5 6.63 -2.59 2.60; C6 5.31 -0.88 2.96; H7 5.40 0.22 3.01; H8 5.00 -1.21 3.97; C9 4.15 -1.19 2.04; C10 3.08 -0.26 1.80; H11 3.11 0.73 2.25; C12 1.76 -1.01 1.70; H13 1.43 -1.18 2.75; C14 2.21 -2.38 1.21; H15 1.53 -3.20 1.43; C16 3.64 -2.55 1.72; H17 3.85 -3.37 2.42; C18 -0.47 1.82 2.03; H19 0.16 2.70 1.85; C20 0.03 0.75 2.82; H21 1.01 0.81 3.29; C22 -0.82 -0.41 2.83; H23 -0.42 -1.33 3.26; C24 -2.31 -0.24 3.00; H25 -2.51 -0.11 4.09; H26 -2.84 -1.16 2.71; C27 -2.84 0.98 2.30; H28 -3.70 0.39 1.09; H29 -3.81 1.35 2.66; C30 -1.92 2.02 1.89; H31 -2.24 3.05 2.03; Ir(s) -0.41 1.39 -1.55; Ir(s) 0.11 -1.28 -1.55; Ir(s) 1.99 0.59 -0.90; Ir(s) -2.55 0.96 0.05; Ir(s) -1.95 -1.67 -0.04; Ir(s) 4.27 -0.38 -0.06; Ir(s) 2.53 -2.23 -0.89; Ir(s) 4.85 -3.01 0.00; O(l) -2.65 4.94 1.22; O(l) 1.31 4.46 0.68; O(l) -3.93 -2.05 0.72"}}, "notes": ["On the clean face, the reactants are still whole on both sides of the saddle, so it only changes how they're bound.", "In RPBE the reactant lies above the free molecule at this structure, so barriers and rates from that state mean little there."], "doubts": ["Some of these results are doubtful; see the notes after them."], "notes_on_the_results": {"doubts": ["Ir(EtCp)(chd)* has a ring that lies on the surface, and holds its Ir by only one carbon, so it's well on the way to splitting.", "Ir(EtCp)(chd)* on the clean face has a ring that lies on the slab, and holds its Ir by only one carbon, so it's well on the way to splitting."]}, "run_times": ["a search for a fragment's layers with the learned potential PET-MAD (158 atoms): 4,424 s on 16 vCPUs (AMD EPYC).", "anneals by molecular dynamics, and relaxations with a learned potential, and not DFT (134 atoms): 85 s on one shared H100.", "relaxations with a learned potential, and not DFT (134 atoms): 1 s on one shared H100.", "rev-vdW-DF2 relaxation of a slab in our DFT code, 4 runs (134 atoms): 183 to 268 s each on 16 vCPUs (AMD EPYC, Intel Xeon).", "rev-vdW-DF2 single point on a slab in our DFT code, with a search for lower electronic states, 3 runs (134 to 165 atoms): 117 to 789 s each on 16 vCPUs (AMD EPYC).", "a search for a fragment's poses with the learned potential PET-MAD (151 atoms): 2,101 s on 16 vCPUs (AMD EPYC).", "a search for a step's saddles with the learned potential PET-MAD, 2 runs (151 to 165 atoms): 3,722 to 4,046 s each on 16 vCPUs (AMD EPYC, Intel Xeon).", "a search for a fragment's poses among spectators with the learned potential PET-MAD (165 atoms): 1,675 s on 16 vCPUs (AMD EPYC).", "rev-vdW-DF2 search for a saddle and its ends in our DFT code, with the learned potential PET-MAD choosing the steps (165 atoms): 4,378 s on 16 vCPUs (Intel Xeon).", "r²SCAN+rVV10 single point on a slab in our DFT code, with a search for lower electronic states, 2 runs (134 to 165 atoms): 521 to 624 s each on 16 vCPUs (Intel Xeon).", "optB88-vdW single point on a slab in our DFT code, with a search for lower electronic states, 2 runs (134 to 165 atoms): 152 to 153 s each on 16 vCPUs (Intel Xeon).", "RPBE single point on a slab in our DFT code, with a search for lower electronic states, 2 runs (134 to 165 atoms): 170 to 329 s each on 16 vCPUs (Intel Xeon).", "rev-vdW-DF2 force constants of an adsorbate by finite differences in our DFT code, 6 runs (165 atoms): 1,422 to 4,137 s each on 16 vCPUs (AMD EPYC, Intel Xeon)."]}